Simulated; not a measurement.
{"formula": "MgTi3N", "space_group": "Pm-3m", "property": "Raman spectrum", "method": {"name": "harmonic modes at Γ, from force constants by perturbation theory in r²SCAN", "program": "The DFT code, with our own scripts for the modes and their symmetries", "known_error": "In our tests on 8 metals, half of 23 measured Raman lines were met within 2.1%, but three were 13 to 15% off."}, "notes": ["The k-points can move a metal's low modes far: in our tests a denser mesh raised one by half in one metal, and made a large imaginary one real in another."], "structure": {"cell": {"a": 4.178}, "sites": [["Mg", "1a", 0, 0, 0], ["Ti", "3c", 0, 0.5, 0.5], ["N", "1b", 0.5, 0.5, 0.5]], "relaxed_in": "r²SCAN", "starting_structure": "a calculated one from the Open Quantum Materials Database"}, "values": {"lines_allowed_by_symmetry": 0, "strongest_line_cm-1": null, "strongest_line_percent_of_area": null, "strongest_line_efficiency_1e-9_per_cm_per_sr": 0, "total_efficiency_1e-9_per_cm_per_sr": 0, "lines": [], "optical_modes_by_where_symmetry_allows_them": {"infrared": "3T1u", "neither Raman nor infrared": "T2u"}}, "ground_state": {"method": "r²SCAN", "program": "dft", "energy_above_hull_meV_per_atom": 97, "magnetic_order": "none"}, "notes_on_the_results": {"notes": ["There is no first-order Raman line. Weaker scattering by pairs of phonons isn't calculated.", "A separate calculation of its harmonic spectrum, by frozen waves, found no imaginary mode at its own wavevectors."]}, "run_times": {"this_property": ["r²SCAN DFPT Γ-point phonons with their ground state (5 atoms, 1,372 k-points): 90 s on 16 vCPUs (Intel Xeon)."]}}